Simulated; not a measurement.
{"material": "amorphous As₂₂Ga₂₀Se₃₆S₂₂", "nominal_atomic_percent": {"As": 22.0, "Ga": 20.0, "S": 22.0, "Se": 36.0}, "how_its_cells_were_made": "A learned potential (a NEP) cooled 6 melts of about 100 atoms (starting temperature 1200 K) at 0.7 K/ps, under 0.3 GPa, and another, PET-MAD, annealed them. VASP, in r²SCAN+rVV10 without spin, then relaxed each glass's atoms and volume at 0 K. The melts were cooled under a load, which was chosen to bring six trial glasses near their measured densities. So fast a quench leaves more disorder than a real glass has, and the composition may really crystallise or unmix.", "cell": "Number 1 of 6. One cell's values scatter about the glass's.", "atoms_in_the_cell": {"As": 22, "Ga": 20, "S": 22, "Se": 36}, "structure": {"method": "A learned potential's quench, last relaxed in r²SCAN+rVV10 by our DFT code.", "cubic_cell_side_angstrom": 13.793, "positions_angstrom": {"As": [[3.26, 12.94, 11.49], [1.93, 4.31, 3.57], [10.67, 11.09, 9.48], [10.16, 1.02, 11.17], [5.63, 0.24, 7.63], [5.68, 10.33, 5.68], [1.23, 2.27, 11.21], [0.17, 1.28, 13.32], [1.13, 10.09, 10.86], [5.0, 1.6, 13.36], [10.08, 2.98, 7.63], [1.87, 7.9, 9.82], [6.83, 13.67, 12.95], [9.58, 4.51, 13.24], [13.29, 5.0, 4.22], [8.35, 6.63, 13.04], [4.21, 0.06, 2.88], [6.64, 4.84, 1.74], [9.15, 10.08, 12.59], [5.58, 0.45, 5.1], [1.88, 9.79, 4.06], [13.39, 12.45, 8.34]], "Ga": [[4.14, 3.18, 6.44], [13.28, 4.89, 10.84], [12.16, 7.42, 12.03], [11.71, 12.89, 13.31], [4.87, 5.84, 9.24], [9.17, 9.84, 4.68], [3.95, 6.92, 1.6], [7.63, 4.48, 9.82], [9.5, 5.6, 5.03], [6.86, 7.35, 6.56], [11.37, 2.52, 4.33], [1.18, 5.28, 13.67], [10.53, 13.41, 6.47], [2.73, 11.29, 7.35], [7.52, 12.52, 2.78], [0.65, 8.79, 0.99], [13.26, 10.24, 7.14], [12.59, 8.2, 4.26], [10.77, 12.99, 2.74], [6.85, 8.87, 1.55]], "S": [[9.96, 12.7, 11.89], [3.99, 1.56, 8.14], [12.72, 5.41, 13.1], [8.34, 10.3, 2.6], [4.82, 8.84, 2.39], [8.93, 0.2, 1.93], [9.68, 1.66, 5.69], [10.2, 7.97, 13.23], [7.38, 12.99, 5.02], [7.31, 6.03, 4.85], [10.33, 5.14, 7.08], [1.79, 4.53, 11.5], [5.41, 12.22, 2.02], [3.26, 0.12, 13.54], [10.37, 7.92, 4.75], [13.03, 3.36, 5.67], [2.2, 7.31, 0.07], [7.79, 3.41, 0.37], [10.44, 11.79, 4.79], [7.76, 9.6, 6.48], [9.63, 4.32, 10.98], [1.74, 12.91, 8.56]], "Se": [[13.07, 2.72, 9.92], [9.34, 12.86, 8.44], [13.35, 10.47, 4.68], [12.78, 7.51, 2.01], [4.13, 7.95, 10.25], [7.9, 1.57, 11.59], [12.41, 6.81, 9.78], [7.18, 6.75, 8.88], [4.65, 8.27, 6.25], [2.48, 2.36, 4.8], [3.49, 5.25, 7.38], [3.05, 10.59, 12.15], [5.19, 2.06, 1.93], [11.51, 1.61, 13.46], [5.17, 5.61, 0.05], [0.0, 6.74, 5.73], [5.11, 11.49, 7.89], [6.16, 2.75, 5.11], [1.72, 3.47, 1.33], [5.63, 12.84, 11.01], [8.82, 9.73, 10.25], [13.75, 13.1, 11.97], [6.87, 9.55, 13.02], [13.29, 9.49, 12.65], [1.61, 9.12, 7.55], [1.74, 10.7, 1.86], [5.51, 4.15, 10.78], [10.26, 4.3, 3.18], [7.77, 2.8, 8.14], [8.22, 6.78, 1.68], [11.13, 9.45, 7.75], [11.75, 11.39, 1.28], [12.89, 0.14, 6.58], [12.53, 0.71, 3.31], [2.83, 11.77, 4.99], [3.55, 5.99, 3.78]]}}, "density": {"method": "The volume that VASP's r²SCAN+rVV10 gave after the learned potential's quench.", "known_error": "It was about 4% under the measured density in 32 chalcogenide glasses and films.", "g_per_cm3": 4.17}, "thermal_conductivity": {"method": "Calculated by the harmonic theory of Allen and Feldman, in r²SCAN+rVV10 without spin, by our plane-wave PAW DFT code. That relaxed the cell's atoms again at its volume, to 0.003 eV/Å, and found its force constants by perturbation theory, at 420 eV and Γ. They were interpolated to 4×4×4 wavevectors. The long-ranged forces of the Born charges are left out in this cell, where the filled and empty levels at that k-point, which may be a defect's, lie within 0.5 eV, and the levels there are smeared by 0.05 eV. A mode's diffusivity sums its couplings to the others by the heat flux, and we gave that sum's delta function a Gaussian's standard deviation of 0.49 meV, which is four spacings of the lower half of the modes. The modes have Bose–Einstein statistics, and the structure is frozen at every temperature. Anharmonicity, the long free paths of sound waves, any electrons' heat and a film's interfaces are left out.", "known_error": "It usually reads low, and it failed its check on changes. For about 35 chalcogenide glasses and films at room temperature, it gave a median of about 0.75 of the measured value, and 0.6 to 1.15 for eight in ten. Most bulk selenides read about 0.7, as did Ge₂Sb₂Te₅, the best-measured film, while one laboratory's films and two Te-rich glasses mostly read high. It followed the changes among bulk Ge–Ga–Se glasses, but among like tellurides it did worse than assuming none. Other temperatures are unchecked, and many such glasses soften or crystallise below 600 K.", "at_300_k_w_per_m_k": 0.186, "along_x_y_and_z_at_300_k_w_per_m_k": [0.192, 0.2, 0.167], "by_temperature_w_per_m_k": {"100 K": 0.164, "150 K": 0.177, "200 K": 0.182, "250 K": 0.185, "300 K": 0.186, "400 K": 0.188, "500 K": 0.189, "600 K": 0.189}}, "run_times": ["r²SCAN+rVV10 relaxation, perturbation theory and Allen–Feldman sums in our DFT code (100 atoms): 2,729 s on 16 vCPUs (AMD EPYC)."]}